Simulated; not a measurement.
{"formula": "SrWO4", "space_group": "I4_1/a", "property": "the optical frequencies, with the atoms that move in each", "method": {"name": "lattice dynamics at Γ, starting from the crystal as relaxed in revPBE", "program": "our DFT code", "run_in": "revPBE", "as_run": ["Our DFT code calculated the vibrations at Γ by perturbation theory in revPBE, for the relaxed crystal."], "in_general": "The harmonic frequencies at the zone centre of the primitive cell are calculated in the ground state's own method and magnetic order, for a metal or an insulator. They leave out the longitudinal shift, anharmonicity and the rest of the zone, so they can't show that a crystal is stable. Against 15 or more crystals' measurements, r²SCAN's and HSE06's highest frequency was typically 2 or 3% off, more if soft. Our DFT code gives the force constants, or VASP the forces on displaced atoms, from which our own scripts take them. The scripts impose the crystal's symmetry and the acoustic sum rule, and find the modes."}, "notes": ["Our DFT code calculated the vibrations at Γ by perturbation theory in revPBE, for the relaxed crystal."], "structure": {"origin_choice": 2, "cell": {"a": 5.55, "c": 12.351}, "sites": [["Sr", "4a", 0, 0.25, 0.125], ["W", "4b", 0, 0.25, 0.625], ["O", "16f", 0.1317, 0.0131, 0.7053]], "relaxed_in": "revPBE", "starting_structure": "a calculated one from the Materials Project"}, "values": {"lowest_optical_vibration_at_Γ_in_cm⁻¹": 75, "highest_vibration_at_Γ_without_the_longitudinal_shift_in_cm⁻¹": 893}, "notes_on_the_results": {"notes": ["Optical vibrations at Γ in cm⁻¹, each with the element that has the largest share of its kinetic energy: 75 (80% W), 90 (×2, 66% W), 107 (×2, 84% Sr), 110 (73% Sr), 114 (×2, 74% Sr), 131 (95% Sr), 132 (×2, 98% O), 169 (100% O), 202 (×2, 95% O), 231 (100% O), 250 (89% O), 286 (×2, 88% O), 308 (99% O), 314 (100% O), 353 (97% O), 353 (×2, 94% O), 377 (100% O), 380 (99% O), 767 (×2, 88% O), 769 (89% O), 774 (×2, 87% O), 808 (87% O), 892 (100% O), 893 (100% O). In a polar crystal these are the transverse frequencies.", "Each element's frequency in cm⁻¹, if one of its atoms moved in every primitive cell, all in step, with the other atoms held, as a root mean square over sites and directions: Sr 109, W 294 and O 500. The root mean square of all the frequencies at Γ, with the three acoustic ones as zero, is 428 cm⁻¹."]}, "run_times": {"this_calculation": ["Our DFT code, revPBE DFPT Γ-point phonons with their ground state (12 atoms, 4×4×4 k-mesh): 16 s on 16 vCPUs (Intel Xeon)."]}}